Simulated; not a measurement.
{"formula": "CoIr2Al3", "space_group": "P4/mmm", "property": "magnetic moments under pressure", "method": {"name": "r²SCAN, from cells of slightly less and more volume with the shape and atoms relaxed, at 0 K", "program": "dft", "known_error": "In our tests of r²SCAN on three strongly magnetic metals, the net moment's fall with pressure was within 12% of the measured one in two of them, but three times too small in YFe₂, and in 29 crystals whose d ln m/d ln V was 1 or more, another meta-GGA found no magnetic order in half, and typically differed by a factor of two in the rest."}, "notes": ["The values leave out spin–orbit coupling.", "The remaining notes are on the crystal's structure and ground state.", "r²SCAN puts the magnetic metals Cr, Fe and Co too low in energy beside many of their compounds, so one that has been made can seem unstable, most of all where that element is among its competing phases.", "r²SCAN can give a metal moments that are too large, or that the real one lacks, and can choose the wrong order."], "caution": "The crystal's structure or ground state is in some doubt; see the notes after the results.", "values": {"log_moment_slope_with_log_volume": 2.42, "hydrostatic_bulk_modulus_GPa": 227}, "structure": {"cell": {"a": 2.954, "c": 8.781}, "sites": [["Co", "1a", 0, 0, 0], ["Ir", "2g", 0, 0, 0.3275], ["Al", "1d", 0.5, 0.5, 0.5], ["Al", "2h", 0.5, 0.5, 0.1529]], "relaxed_in": "r²SCAN", "starting_structure": "a calculated one from the Open Quantum Materials Database"}, "ground_state": {"method": "r²SCAN", "program": "dft", "energy_above_hull_meV_per_atom": 8, "magnetic_order": "antiferromagnetic", "kind_of_order_is_decided_in_this_method": false}, "notes_on_the_results": {"notes": ["With 2% less and more volume (steps of 0.02 in ln V), and the shape and atoms relaxed, in the same magnetic order, the pressure changes by +4.76 and −4.34 GPa, which is a bulk modulus of 227 GPa. Each 1% of volume changes a by 0.34% and c by 0.33%.", "The integral of the spin density's size, which is 0.17 μB per atom, changes by −4.62% when squeezed and by +5.05% when stretched, so d ln m/d ln V is 2.42.", "The remaining notes are on the crystal's structure and ground state.", "The magnetic order is undecided, since the lowest states are too close to rank with confidence."]}, "run_times": {"this_property": ["r²SCAN relaxation in a fixed cell, 7 runs (24 atoms, 288 k-points, spin-polarised): from 32 s (2 steps) to 51 s (3 steps) on 16 vCPUs (AMD EPYC), summing to 5.0 min."]}}